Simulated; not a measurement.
{"formula": "Cs8Ta6O19", "space_group": "I4/m", "property": "Bader charges", "method": {"name": "r²SCAN, with Bader's analysis of the density", "program": "our DFT code", "known_error": "In our tests on over 100 crystals, our DFT code's and VASP's mean charges of an element differed by 0.01 e in the median, and by about 0.3 e at most, in perchlorates, where our DFT code's match a calculation with all the electrons."}, "notes": ["Sites are numbered by element in the order of the structure's list, and are given only where an element's atoms differ by 0.05 e or more.", "A Bader charge is not an oxidation state: in a salt it's usually smaller, and in an alloy it also counts how the atoms share the space.", "Our own script averages the atoms' charges, and gives any maximum of the density on a bond between two like atoms of a non-metal or metalloid to those atoms.", "The values leave out spin–orbit coupling.", "The remaining notes are on the crystal's structure and ground state.", "In a wide-gap oxide of Ti, V, Nb, Ta, Mo or W, the gap in r²SCAN is typically 0 to 15% below the measured edge of absorption, by our tests."], "structure": {"cell": {"a": 9.955, "c": 14.011}, "sites": [["Cs", "16i", 0.0819, 0.2842, 0.3511], ["Ta", "4e", 0, 0, 0.167], ["Ta", "8h", 0.108, 0.2125, 0], ["O", "2a", 0, 0, 0], ["O", "4e", 0, 0, 0.2966], ["O", "8h", 0.0826, 0.7377, 0], ["O", "8h", 0.2039, 0.3671, 0], ["O", "16i", 0.0913, 0.1745, 0.1395]], "relaxed_in": "r²SCAN", "starting_structure": "a measured one from the Crystallography Open Database"}, "values": {"mean_charges_e": {"Cs": 0.87, "Ta": 2.92, "O": -1.29}, "charges_of_unlike_sites_e": {"O1": -1.47, "O2": -1.24, "O3": -1.3, "O4": -1.24, "O5": -1.3}, "mean_basin_volumes_Å3": {"Cs": 38.2, "Ta": 9.5, "O": 16.6}}, "ground_state": {"method": "r²SCAN", "program": "our DFT code", "energy_above_hull_meV_per_atom": 0, "magnetic_order": "none"}, "notes_on_the_results": {"notes": ["The basins leave out 2% of the cell, where the density is under 0.001 electrons per bohr³."]}, "run_times": {"this_property": ["Our DFT code, r²SCAN single point with Bader charges (33 atoms, 4×4×4 k-mesh): 20 s on 16 vCPUs (AMD EPYC)."]}}